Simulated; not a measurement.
{"material": "ZrO2 with Tb on 6.25% of the cation sites and compensating vacancies on 1.56% of the O sites, stress-free", "series": ["ZrO2 with 2 X on cation sites and 1 anion vacancy, in a cell of 32 formula units, stress-free: the element X changes", "Fluorite oxides with 2 Tb on cation sites and 1 anion vacancy, in a cell of 32 formula units, stress-free: the host changes", "ZrO2 with 2n Tb on cation sites and n anion vacancies, in a cell of 32 formula units, stress-free: the number n changes"], "method": "Plane-wave PAW DFT in our DFT code, with static nuclei, in a neutral periodic cell of 32 formula units, Zr30Tb2O63. Structures were searched with the learned potential PET-MAD, which also proposed the steps, and relaxed on r²SCAN+rVV10's forces at the k-point (¼, ¼, ¼). Values in r²SCAN, PBEsol and LDA are each relaxed again in that functional, on its own lattice, and HSE06's are single points on the r²SCAN+rVV10 structures. Energies, gaps and charges are taken on four k-points that include Γ, after a search for lower electronic states, which also tries spin in the main method, and in the others if the gap is narrow. A gap is between the last filled and the first empty level there, a defect's included. The smooth cutoff is centred at 570 eV, or 510 eV in HSE06. The cell's edges are free and its angles held, but for the monoclinic phase's own. The polar phase's long axis is a, its polar and spacer layers alternate along b, and its polar axis is c. Space groups are those of the pure oxides. Each phase was tested for a plateau by relaxing its atoms further, towards 0.001 eV/Å, and then its cell if they moved, and any fall of over 0.5 meV per formula unit was kept. The cations are in one fixed quasi-random arrangement. The 4f shell of Tb is held in the core. Coordinations are Hoppe's effective ones, with their weighted bond lengths. PET-MAD tried each compensating vacancy or guest anion on each site in turn, separately in each stress-free phase. The search for the tetragonal phase leans against forms in which Hf and Zr lose their eighth bond, and of two searches for a sevenfold phase, one that keeps it whole is preferred to one that half collapses. Two cells' levels are lined up by the mean electrostatic potential at their O atoms. There is no vibrational, surface or interface energy.", "known_errors": ["The checks against measurements give mean differences, for r²SCAN+rVV10 unless another method is named. Our marks were set beforehand. A value's is in brackets, and changes between compositions or stresses have to be within 50% of their size, with 80% going the right way.", "The polar phase's lattice constants, against measured ones of HfO2 with Ce, Y or Zr and of ZrO2: 0.6% off on 16 values (mark 1%). This met our marks.", "The HSE06 gap, against a film of Hf0.5Zr0.5O2: 6% too high on 1 value (mark 10%). This met our marks.", "The tetragonal phase's energy over the monoclinic's at 0 K, against the heats of that change in hot HfO2 and ZrO2: 28% too high on 2 values (mark 30%); the change is 98% off. This missed our marks.", "Whether the dopants with which one lab found a high remanent polarisation (Y, La, Sr, Ba, Nd, Sm and Er) favour polar over monoclinic HfO2, at 6.25%, more than those with a low one (Al, Ga, In, Mg, Co and Ni): 42 of 42 pairs go the right way. This met our marks. The order within either group wasn't tested.", "Which way HfO2's phases move with more Y, Sr, Ba, Mg or Ce, against experiment: 5 of 6 go the right way. This met our marks. The wrong one is Mg's.", "Other dopants weren't checked, nor the effects of vacancies or strain.", "VASP's r²SCAN+rVV10 differs by 6% on 23 energies (of 36 meV per formula unit on average).", "In undoped crystals, on 33 energies (of 47 meV per formula unit on average), the differences from the RPA are 6% for r²SCAN+rVV10, 33% for r²SCAN, 13% for PBEsol, 35% for LDA and 50% for HSE06.", "A doped cell's stress-free phases are searched twice, the second time harder. So a lower form may remain.", "Another quasi-random arrangement of the dopants changed 84 energies between phases by 24% on average, and 28 meV per formula unit at most."], "energy_over_the_polar_phase_meV_per_formula_unit": {"monoclinic (P2₁/c)": {"r²SCAN+rVV10": -23.5, "r²SCAN": -40.2, "PBEsol": -42.1, "LDA": -28.1, "HSE06": -53.5, "methods_agree_on_the_sign": "yes"}, "antipolar orthorhombic (Pbca)": {"r²SCAN+rVV10": -8.4, "r²SCAN": -4.2, "PBEsol": -6.0, "LDA": -8.3, "HSE06": -1.0, "methods_agree_on_the_sign": "too close to tell"}, "tetragonal (P4₂/nmc)": {"r²SCAN+rVV10": -3.0, "r²SCAN": 4.1, "PBEsol": -2.4, "LDA": -23.3, "HSE06": 5.4, "methods_agree_on_the_sign": "no"}}, "lowest_of_these": {"r²SCAN+rVV10": "monoclinic", "r²SCAN": "monoclinic", "PBEsol": "monoclinic", "LDA": "monoclinic", "HSE06": "monoclinic"}, "r²SCAN+rVV10_over_the_polar_phase_in_two_other_quasi_random_arrangements_searched_once_meV_per_formula_unit": [{"monoclinic": -24.7, "antipolar": -10.2, "tetragonal": -6.0}, {"monoclinic": -23.9, "antipolar": -8.7, "tetragonal": -4.6}], "changes": {"from": "ZrO2, stress-free", "the monoclinic (P2₁/c) phase's energy over the polar phase's, in meV per formula unit": {"r²SCAN+rVV10": 10.7, "r²SCAN": 10.2, "PBEsol": 10.6, "LDA": 11.4, "HSE06": 9.2, "methods_agree_on_the_sign": "yes"}, "the antipolar orthorhombic (Pbca) phase's energy over the polar phase's, in meV per formula unit": {"r²SCAN+rVV10": 5.4, "r²SCAN": 5.8, "PBEsol": 5.2, "LDA": 4.9, "HSE06": 6.4, "methods_agree_on_the_sign": "yes"}, "the tetragonal (P4₂/nmc) phase's energy over the polar phase's, in meV per formula unit": {"r²SCAN+rVV10": -29.8, "r²SCAN": -26.3, "PBEsol": -28.4, "LDA": -33.4, "HSE06": -26.3, "methods_agree_on_the_sign": "yes"}, "the polar phase's gap, in eV": {"r²SCAN+rVV10": -0.46, "r²SCAN": -0.42, "PBEsol": -0.38, "LDA": -0.41, "HSE06": -0.49, "methods_agree_on_the_sign": "yes"}, "the polar phase's last filled and first empty levels, in eV": {"HSE06": [0.01, -0.48]}}, "phases": {"polar orthorhombic (Pca2₁)": {"search": "PET-MAD relaxed 91 starts, of which 91 kept this phase, and r²SCAN+rVV10 refined 18.", "r²SCAN+rVV10": {"a_b_c_A": [5.275, 5.086, 5.122], "volume_per_cation_site_A3": 34.36, "by_element": {"Tb": {"coordination": 6.9, "bond_A": 2.311, "bader_charge_e": 2.21}, "Zr": {"coordination": 6.6, "bond_A": 2.143, "bader_charge_e": 2.69}, "O": {"coordination": 3.4, "bond_A": 2.148, "bader_charge_e": -1.35}}, "mean_anion_shifts_from_fluorite_A": {"tetragonal_along_a": 0.332, "polar_along_c": 0.262, "antipolar_along_c": 0.252}, "rms_shift_from_the_pure_phase_A": 0.12}, "r²SCAN": {"a_b_c_A": [5.291, 5.097, 5.135]}, "PBEsol": {"a_b_c_A": [5.261, 5.075, 5.109]}, "LDA": {"a_b_c_A": [5.215, 5.041, 5.07]}, "gap_eV": {"r²SCAN+rVV10": 3.94, "r²SCAN": 3.98, "PBEsol": 3.49, "LDA": 3.49, "HSE06": 5.03}, "lowest_sites_found": [{"what": "anion vacancy", "bonded_sites": ["Zr", "Zr", "Zr"], "nearest_dopant_A": 4.4}]}, "monoclinic (P2₁/c)": {"search": "PET-MAD relaxed 91 starts, of which 91 kept this phase, and r²SCAN+rVV10 refined 14.", "r²SCAN+rVV10": {"a_b_c_A": [5.329, 5.17, 5.233], "angles_deg": [90.0, 90.0, 99.1], "volume_per_cation_site_A3": 35.59, "by_element": {"Tb": {"coordination": 6.8, "bond_A": 2.289, "bader_charge_e": 2.2}, "Zr": {"coordination": 6.6, "bond_A": 2.139, "bader_charge_e": 2.68}, "O": {"coordination": 3.4, "bond_A": 2.146, "bader_charge_e": -1.34}}}, "r²SCAN": {"a_b_c_A": [5.359, 5.191, 5.232], "angles_deg": [90.0, 90.0, 99.3]}, "PBEsol": {"a_b_c_A": [5.325, 5.166, 5.217], "angles_deg": [90.0, 90.0, 99.5]}, "LDA": {"a_b_c_A": [5.272, 5.124, 5.185], "angles_deg": [90.0, 90.0, 99.5]}, "gap_eV": {"r²SCAN+rVV10": 4.06, "r²SCAN": 4.11, "PBEsol": 3.62, "LDA": 3.58, "HSE06": 5.16}, "last_filled_and_first_empty_levels'_shifts_from_the_polar_phase_eV": {"HSE06": [0.01, 0.14]}, "lowest_sites_found": [{"what": "anion vacancy", "bonded_sites": ["Zr", "Zr", "Zr"], "nearest_dopant_A": 3.6}]}, "antipolar orthorhombic (Pbca)": {"search": "PET-MAD relaxed 91 starts, of which 91 kept this phase, and r²SCAN+rVV10 refined 11.", "r²SCAN+rVV10": {"a_b_c_A": [5.275, 5.051, 5.115], "volume_per_cation_site_A3": 34.07, "by_element": {"Tb": {"coordination": 6.4, "bond_A": 2.281, "bader_charge_e": 2.19}, "Zr": {"coordination": 6.7, "bond_A": 2.147, "bader_charge_e": 2.69}, "O": {"coordination": 3.4, "bond_A": 2.151, "bader_charge_e": -1.35}}}, "r²SCAN": {"a_b_c_A": [5.284, 5.065, 5.129]}, "PBEsol": {"a_b_c_A": [5.262, 5.041, 5.102]}, "LDA": {"a_b_c_A": [5.223, 5.005, 5.061]}, "gap_eV": {"r²SCAN+rVV10": 3.82, "r²SCAN": 3.89, "PBEsol": 3.42, "LDA": 3.39, "HSE06": 4.92}, "last_filled_and_first_empty_levels'_shifts_from_the_polar_phase_eV": {"HSE06": [-0.11, -0.22]}, "lowest_sites_found": [{"what": "anion vacancy", "bonded_sites": ["Tb", "Zr", "Zr"], "nearest_dopant_A": 2.0}]}, "tetragonal (P4₂/nmc)": {"search": "PET-MAD relaxed 91 starts, of which 91 kept this phase, and r²SCAN+rVV10 refined 11.", "r²SCAN+rVV10": {"a_b_c_A": [5.185, 5.1, 5.108], "volume_per_cation_site_A3": 33.77, "by_element": {"Tb": {"coordination": 7.8, "bond_A": 2.333, "bader_charge_e": 2.22}, "Zr": {"coordination": 6.8, "bond_A": 2.158, "bader_charge_e": 2.69}, "O": {"coordination": 3.4, "bond_A": 2.167, "bader_charge_e": -1.35}}, "rms_shift_from_the_pure_phase_A": 0.13, "share_of_Hf_and_Zr_with_eight_bonds_of_those_that_vacancies_allow": 0.99}, "r²SCAN": {"a_b_c_A": [5.211, 5.112, 5.119]}, "PBEsol": {"a_b_c_A": [5.162, 5.087, 5.095]}, "LDA": {"a_b_c_A": [5.098, 5.048, 5.058]}, "gap_eV": {"r²SCAN+rVV10": 4.52, "r²SCAN": 4.54, "PBEsol": 3.95, "LDA": 3.9, "HSE06": 5.64}, "last_filled_and_first_empty_levels'_shifts_from_the_polar_phase_eV": {"HSE06": [-0.14, 0.48]}, "lowest_sites_found": [{"what": "anion vacancy", "bonded_sites": ["Zr", "Zr", "Zr", "Zr"], "nearest_dopant_A": 4.0}]}, "non-polar orthorhombic (Pbcn)": {"search": "PET-MAD relaxed 163 starts, of which 24 kept this phase, and r²SCAN+rVV10 refined 4.", "not_found": "In r²SCAN+rVV10 it relaxed to a structure nearer to the tetragonal phase. It ended 0.12 Å rms from the pure tetragonal phase, with 0 atoms over 0.7 Å from its sites, and 6% of the way to the polar phase. That end lies at +9.7 meV per formula unit from the polar phase."}}, "r²SCAN+rVV10_structure_of_the_polar_phase": {"cell_A": [[10.551, 0.0, 0.0], [0.0, 10.172, 0.0], [0.0, 0.0, 10.244]], "fractional_positions": {"Tb": "0.0077 0.0079 0.0104; 0.2359 0.5065 0.2494", "Zr": "0.0173 0.0047 0.5035; 0.0022 0.2381 0.2623; 0.9864 0.2408 0.7529; 0.0122 0.5074 0.9971; 0.0148 0.5100 0.5011; 0.9858 0.7415 0.2512; 0.9853 0.7397 0.7515; 0.2399 0.0050 0.2544; 0.2328 0.0071 0.7530; 0.2678 0.2384 0.9975; 0.2675 0.2399 0.5021; 0.2343 0.5069 0.7514; 0.2635 0.7392 0.9977; 0.2668 0.7422 0.5034; 0.5146 0.0040 0.9980; 0.5169 0.0105 0.4973; 0.4862 0.2398 0.2438; 0.4841 0.2422 0.7466; 0.5156 0.5072 0.9978; 0.5121 0.5094 0.4997; 0.4818 0.7461 0.2478; 0.4846 0.7418 0.7502; 0.7362 0.0131 0.2496; 0.7335 0.0072 0.7453; 0.7541 0.2376 0.9845; 0.7664 0.2429 0.4983; 0.7272 0.5270 0.2590; 0.7344 0.5077 0.7444; 0.7659 0.7403 0.9953; 0.7663 0.7475 0.5035", "O": "0.1451 0.1469 0.1354; 0.1219 0.1393 0.3832; 0.1353 0.1430 0.6282; 0.1186 0.1486 0.8753; 0.0477 0.4046 0.1719; 0.1688 0.3968 0.4337; 0.0645 0.4088 0.6813; 0.1811 0.4084 0.9320; 0.1229 0.6526 0.1203; 0.1117 0.6471 0.3814; 0.1365 0.6399 0.6259; 0.1159 0.6395 0.8726; 0.0687 0.9141 0.2045; 0.1891 0.9115 0.4393; 0.0666 0.9074 0.6813; 0.1859 0.9044 0.9269; 0.3877 0.0996 0.1247; 0.3712 0.1107 0.3739; 0.3862 0.1064 0.6241; 0.3671 0.1046 0.8742; 0.3372 0.3389 0.1628; 0.4274 0.3486 0.4177; 0.3177 0.3414 0.6758; 0.4332 0.3422 0.9208; 0.3917 0.6097 0.1216; 0.3712 0.6149 0.3812; 0.3852 0.6060 0.6286; 0.3653 0.6045 0.8751; 0.3158 0.8385 0.1777; 0.4334 0.8476 0.4258; 0.3187 0.8402 0.6817; 0.4345 0.8377 0.9290; 0.6340 0.1397 0.1193; 0.6203 0.1473 0.3727; 0.6357 0.1438 0.6228; 0.6121 0.1402 0.8709; 0.6034 0.3945 0.1659; 0.6782 0.4112 0.4255; 0.5669 0.4070 0.6722; 0.6793 0.4059 0.9169; 0.6316 0.6482 0.1275; 0.6168 0.6476 0.3745; 0.6341 0.6440 0.6243; 0.6147 0.6405 0.8754; 0.5705 0.9101 0.1795; 0.6853 0.9123 0.4256; 0.5679 0.9075 0.6739; 0.6821 0.9068 0.9238; 0.8731 0.1542 0.1354; 0.8714 0.1056 0.3783; 0.8860 0.1084 0.6256; 0.8568 0.1092 0.8717; 0.9187 0.3521 0.4096; 0.8189 0.3433 0.6710; 0.9240 0.3415 0.9293; 0.8741 0.6000 0.1278; 0.8643 0.6138 0.3779; 0.8843 0.6080 0.6254; 0.8630 0.6002 0.8738; 0.8266 0.8552 0.1667; 0.9330 0.8415 0.4321; 0.8179 0.8422 0.6774; 0.9293 0.8277 0.9235"}}, "run_times": ["one phase's search with PET-MAD, and its r²SCAN+rVV10 relaxations in our DFT code, 20 runs (95 atoms): 381 to 1,897 s each on 8 vCPUs (AMD EPYC, AMD EPYC 9755, Intel Xeon).", "tighter r²SCAN+rVV10 relaxations of the phases in our DFT code, 12 runs (95 atoms): 50 to 82 s each on 8 vCPUs (AMD EPYC 9755).", "r²SCAN+rVV10 single points in our DFT code, with a search for lower electronic states and Bader charges (95 atoms): 1,562 s on 8 vCPUs (AMD EPYC 9755).", "the phases, bands and saddle relaxed again in r²SCAN, in our DFT code, with steps from PET-MAD (95 atoms): 1,588 s on 8 vCPUs (AMD EPYC 9755).", "tighter r²SCAN relaxations of the phases in our DFT code (95 atoms): 208 s on 8 vCPUs (AMD EPYC 9755).", "r²SCAN single points in our DFT code, with a search for lower electronic states (95 atoms): 640 s on 8 vCPUs (AMD EPYC 9755).", "the phases, bands and saddle relaxed again in PBEsol, in our DFT code, with steps from PET-MAD (95 atoms): 1,010 s on 8 vCPUs (AMD EPYC 9755).", "tighter PBEsol relaxations of the phases in our DFT code (95 atoms): 161 s on 8 vCPUs (AMD EPYC 9755).", "PBEsol single points in our DFT code, with a search for lower electronic states (95 atoms): 411 s on 8 vCPUs (AMD EPYC 9755).", "the phases, bands and saddle relaxed again in LDA, in our DFT code, with steps from PET-MAD (95 atoms): 1,180 s on 8 vCPUs (AMD EPYC 9755).", "tighter LDA relaxations of the phases in our DFT code (95 atoms): 192 s on 8 vCPUs (AMD EPYC 9755).", "LDA single points in our DFT code, with a search for lower electronic states (95 atoms): 344 s on 8 vCPUs (AMD EPYC 9755).", "HSE06 single points in our DFT code, with a search for lower electronic states (95 atoms): 57 s on one H100.", "r²SCAN+rVV10 single points in our DFT code, with a search for lower electronic states, 2 runs (95 atoms): 184 to 259 s each on 8 vCPUs (AMD EPYC 9755)."]}